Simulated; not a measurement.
{"formula": "NaNbO3", "space_group": "Pbcm", "property": "an insulator's quasiparticle gap, with spin–orbit coupling", "method": {"name": "G₀W₀ with spin–orbit coupling, starting from the crystal as relaxed in r²SCAN", "program": "dft", "run_in": "G₀W₀ with spin–orbit coupling", "as_run": ["G₀W₀ from r²SCAN, by the DFT code, on the structure that r²SCAN relaxed in the DFT code, with the screening's full dependence on frequency and without phonons. Each band edge is then moved as spin–orbit coupling moves it in r²SCAN."], "by_quantity": ["band gap, least direct gap: G₀W₀ from r²SCAN, plus r²SCAN's shift by spin–orbit coupling"], "in_general": "One step of many-body perturbation theory corrects the band edges, usually r²SCAN's. With elements beyond Ni, each then moves as spin–orbit coupling moves it in r²SCAN. Excitons and phonons are left out. On 23 heavy-atom crystals it missed measured gaps by 0.2 eV on average and 0.9 at worst, mostly too wide. Beyond those, CsF's was 0.8 too narrow. Copper's filled d levels make gaps about 1 eV too narrow, probably partly because our basis is incomplete. The DFT code calculates the quasiparticle levels, and r²SCAN's with and without the coupling. Our own scripts extrapolate the first in plane waves and k-points, interpolate them onto the crystal's denser bands, and add the coupling's effect.", "caveats": ["No parameter was fitted to measurement, but r²SCAN is G₀W₀'s usual start here because it came nearest to measured gaps in tests, which may have included this crystal."]}, "notes": ["G₀W₀ from r²SCAN, by the DFT code, on the structure that r²SCAN relaxed in the DFT code, with the screening's full dependence on frequency and without phonons. Each band edge is then moved as spin–orbit coupling moves it in r²SCAN."], "values": {"band_gap_by_G₀W₀_plus_r²SCAN's_shift_by_spin–orbit_coupling_in_eV": 4.17, "least_direct_gap_by_G₀W₀_plus_r²SCAN's_shift_by_spin–orbit_coupling_in_eV": 4.17, "excess_of_the_least_direct_gap_over_the_band_gap_by_G₀W₀_plus_r²SCAN's_shift_by_spin–orbit_coupling_in_eV": 0}, "structure": {"cell": {"a": 5.503, "b": 5.579, "c": 15.452}, "sites": [["Na", "4c", 0.2582, 0.25, 0], ["Na", "4d", 0.2598, 0.2034, 0.25], ["Nb", "8e", 0.2438, 0.724, 0.1252], ["O", "4c", 0.6827, 0.25, 0], ["O", "4d", 0.1812, 0.7752, 0.25], ["O", "8e", 0.0411, 0.0449, 0.1079], ["O", "8e", 0.4579, 0.0337, 0.6428]], "relaxed_in": "r²SCAN", "starting_structure": "a measured one from the Crystallography Open Database"}, "notes_on_the_results": {"notes": ["Band gap in G₀W₀, with spin–orbit coupling: 4.17 eV, direct, at Γ. Other k-points, in another valley or along a flat band, lie so near an edge in energy that whether the gap is direct is too close to tell. Taken at face value, the valence band is 0.01 eV lower at the zone-boundary point k = (0.5, 0.5, 0) than at Γ. Here k is in the reciprocal axes of the conventional cell. Without the coupling the band gap is 4.19 eV. The steps and the error that follow are of that gap.", "In r²SCAN, G₀W₀'s two edge states lie 2.92 eV apart. With bare exact exchange in place of r²SCAN's exchange and correlation they would lie 13.2 eV apart, so screening takes back 9.0 eV. The quasiparticles' weights Z are 0.74 at the top and 0.79 at the bottom.", "Convergence: 16 k-points, with the screening and the empty bands cut off at 100 eV, give an unconverged 3.94 eV. Extrapolating the mesh, from 4 and 16 points, changes that by 0.00 eV. Extrapolating the basis, by runs with harder PAW files and cutoffs of up to 260 eV on a coarser mesh, and by a remainder that is fitted to higher cutoffs in small cells, changes it by +0.24 eV. The numerical error is about ±0.07 eV, mostly from the basis."], "on_the_method": {"caveats": ["The numerical error is about ±0.07 eV, mostly from the basis."], "uncertainty_of_the_calculation": {"band gap": "0.07 eV"}}}, "run_times": {"this_calculation": ["G₀W₀@r²SCAN quasiparticle energies with their ground state, 3 runs (40 atoms): from 66 s (2 k-points, 1,237 bands, 100 eV screening cutoff) to 99 s (4 k-points, 1,237 bands, 100 eV screening cutoff) on 4 vCPUs, summing to 4.4 min.", "G₀W₀@r²SCAN quasiparticle energies with their ground state, 2 runs (40 atoms): 2.4 min (16 k-points, 1,237 bands, 100 eV screening cutoff) and 3.5 min (2 k-points, 4,677 bands, 260 eV screening cutoff) on 60 vCPUs.", "G₀W₀@r²SCAN quasiparticle energies with their ground state (40 atoms, 2 k-points, 2,443 bands, 165 eV screening cutoff): 47 s on 16 vCPUs (AMD EPYC).", "r²SCAN single point with band energies (40 atoms, 18 k-points, bands at 6 k-points): 18 s on 4 vCPUs (AMD EPYC).", "r²SCAN+SOC single point with band energies (40 atoms, 18 k-points, with a search for the band edges over many further k-points): 35 s on 16 vCPUs (AMD EPYC).", "Together these used 6.5 vCPU-hours."]}}